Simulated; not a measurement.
{"formula": "C12H11BrO4S", "space_group": "P-1", "property": "electric field gradients and quadrupole couplings", "method": {"name": "r²SCAN+rVV10", "program": "dft", "known_error": "In our tests on 74 crystals, 83 quadrupole couplings of various elements lay typically 10% from the measured ones, and within 25% four times in five, though small ones can be far off."}, "notes": ["The gradients are for atoms at rest. Vzz is the tensor's principal value of largest size. A coupling is the size of eQVzz/h, for the isotope's tabulated quadrupole moment Q (Stone, IAEA, INDC(NDS)-0833, 2021). A site's number counts its element's sites in the structure's order.", "Our tests had no ²H. Where water or a CH₃, NH₃ or NH₄ group turns, a measured coupling is an average, and can be far smaller.", "The remaining notes are on the crystal's structure and ground state.", "In a crystal of molecules, the gap in r²SCAN+rVV10 was typically 35 to 45% narrower than by G₀W₀ in our tests."], "caution": "Some of these results are doubtful; see the notes after them.", "structure": {"cell": {"a": 7.798, "b": 8.53, "c": 10.077, "alpha": 79.87, "beta": 78.5, "gamma": 68.17}, "sites": [["C", "2i", -0.0085, 0.277, 0.0581], ["C", "2i", 0.0067, 0.8789, 0.2623], ["C", "2i", 0.0189, 0.7135, 0.4875], ["C", "2i", 0.0499, 0.2315, 0.6367], ["C", "2i", 0.1381, 0.9383, 0.2908], ["C", "2i", 0.151, 0.7721, 0.5156], ["C", "2i", 0.2051, 0.8852, 0.4161], ["C", "2i", 0.2323, 0.0514, 0.2191], ["C", "2i", 0.3441, 0.0609, 0.303], ["C", "2i", 0.3972, 0.3378, 0.2309], ["C", "2i", 0.4787, 0.5815, 0.1506], ["C", "2i", 0.4756, 0.1527, 0.286], ["H", "2i", 0.0304, 0.6336, 0.8697], ["H", "2i", 0.0297, 0.6562, 0.0435], ["H", "2i", 0.032, 0.372, 0.4368], ["H", "2i", 0.0497, 0.082, 0.8329], ["H", "2i", 0.0992, 0.7982, 0.91], ["H", "2i", 0.2056, 0.732, 0.6117], ["H", "2i", 0.4126, 0.6583, 0.2349], ["H", "2i", 0.3809, 0.6129, 0.0783], ["H", "2i", 0.3999, 0.9077, 0.7855], ["H", "2i", 0.3931, 0.3975, 0.8986], ["H", "2i", 0.4784, 0.8562, 0.6166], ["O", "2i", 0.2495, 0.9932, 0.9722], ["O", "2i", 0.2373, 0.417, 0.213], ["O", "2i", 0.3282, 0.9622, 0.4241], ["O", "2i", 0.4667, 0.5963, 0.7974], ["S", "2i", 0.2326, 0.1372, 0.0472], ["Br", "2i", 0.2355, 0.3105, 0.6692]], "relaxed_in": "r²SCAN+rVV10", "starting_structure": "a measured one from the Crystallography Open Database"}, "values": {"sites": {"C1": {"Vzz_1e21_V_per_m2": 2.21, "asymmetry": 0.08}, "C2": {"Vzz_1e21_V_per_m2": 2.41, "asymmetry": 0.48}, "C3": {"Vzz_1e21_V_per_m2": 2.34, "asymmetry": 0.34}, "C4": {"Vzz_1e21_V_per_m2": -3.38, "asymmetry": 0.89}, "C5": {"Vzz_1e21_V_per_m2": 1.92, "asymmetry": 0.57}, "C6": {"Vzz_1e21_V_per_m2": 2.26, "asymmetry": 0.17}, "C7": {"Vzz_1e21_V_per_m2": -3.4, "asymmetry": 0.79}, "C8": {"Vzz_1e21_V_per_m2": 1.02, "asymmetry": 0.83}, "C9": {"Vzz_1e21_V_per_m2": -3.42, "asymmetry": 0.53}, "C10": {"Vzz_1e21_V_per_m2": 3.46, "asymmetry": 0.97}, "C11": {"Vzz_1e21_V_per_m2": 5.09, "asymmetry": 0.05}, "C12": {"Vzz_1e21_V_per_m2": 1.36, "asymmetry": 0.88}, "H1": {"Vzz_1e21_V_per_m2": 2.76, "asymmetry": 0.02, "isotope": "2H", "quadrupole_coupling_size_MHz": 0.191, "highest_NQR_line_MHz": 0.144}, "H2": {"Vzz_1e21_V_per_m2": 2.72, "asymmetry": 0.03, "isotope": "2H", "quadrupole_coupling_size_MHz": 0.188, "highest_NQR_line_MHz": 0.142}, "H3": {"Vzz_1e21_V_per_m2": 2.83, "asymmetry": 0.07, "isotope": "2H", "quadrupole_coupling_size_MHz": 0.196, "highest_NQR_line_MHz": 0.15}, "H4": {"Vzz_1e21_V_per_m2": 2.7, "asymmetry": 0.07, "isotope": "2H", "quadrupole_coupling_size_MHz": 0.187, "highest_NQR_line_MHz": 0.143}, "H5": {"Vzz_1e21_V_per_m2": 2.76, "asymmetry": 0.03, "isotope": "2H", "quadrupole_coupling_size_MHz": 0.191, "highest_NQR_line_MHz": 0.145}, "H6": {"Vzz_1e21_V_per_m2": 2.87, "asymmetry": 0.07, "isotope": "2H", "quadrupole_coupling_size_MHz": 0.198, "highest_NQR_line_MHz": 0.152}, "H7": {"Vzz_1e21_V_per_m2": 2.75, "asymmetry": 0.09, "isotope": "2H", "quadrupole_coupling_size_MHz": 0.19, "highest_NQR_line_MHz": 0.147}, "H8": {"Vzz_1e21_V_per_m2": 2.76, "asymmetry": 0.08, "isotope": "2H", "quadrupole_coupling_size_MHz": 0.19, "highest_NQR_line_MHz": 0.147}, "H9": {"Vzz_1e21_V_per_m2": 2.47, "asymmetry": 0.06, "isotope": "2H", "quadrupole_coupling_size_MHz": 0.171, "highest_NQR_line_MHz": 0.131}, "H10": {"Vzz_1e21_V_per_m2": 2.78, "asymmetry": 0.08, "isotope": "2H", "quadrupole_coupling_size_MHz": 0.192, "highest_NQR_line_MHz": 0.148}, "H11": {"Vzz_1e21_V_per_m2": 2.68, "asymmetry": 0.07, "isotope": "2H", "quadrupole_coupling_size_MHz": 0.185, "highest_NQR_line_MHz": 0.142}, "O1": {"Vzz_1e21_V_per_m2": 16.6, "asymmetry": 0.26, "isotope": "17O", "quadrupole_coupling_size_MHz": 10.3, "highest_NQR_line_MHz": 3.05}, "O2": {"Vzz_1e21_V_per_m2": -14.9, "asymmetry": 0.03, "isotope": "17O", "quadrupole_coupling_size_MHz": 9.22, "highest_NQR_line_MHz": 2.77}, "O3": {"Vzz_1e21_V_per_m2": 14.4, "asymmetry": 0.35, "isotope": "17O", "quadrupole_coupling_size_MHz": 8.89, "highest_NQR_line_MHz": 2.61}, "O4": {"Vzz_1e21_V_per_m2": 15.5, "asymmetry": 0.39, "isotope": "17O", "quadrupole_coupling_size_MHz": 9.62, "highest_NQR_line_MHz": 2.81}, "S": {"Vzz_1e21_V_per_m2": -20.1, "asymmetry": 0.23, "isotope": "33S", "quadrupole_coupling_size_MHz": 33.8, "highest_NQR_line_MHz": 17.0}, "Br": {"Vzz_1e21_V_per_m2": 73.1, "asymmetry": 0.08, "Vzz_axis": "towards a neighbouring C", "isotope": "79Br", "quadrupole_coupling_size_MHz": 545, "highest_NQR_line_MHz": 273}}}, "ground_state": {"method": "r²SCAN+rVV10", "program": "dft", "energy_above_hull_meV_per_atom": 268, "magnetic_order": "none"}, "notes_on_the_results": {"notes": ["By Löwdin's projections, Br's p orbital along the axis of Vzz holds 1.22 electrons, and the two across it 1.95 each on average. These counts move charge from anions to cations, so they compare only between sites with like neighbours, and to about 0.03 electron. In our tests such counts followed large changes of a gradient, but not always those of about 10%.", "Where the asymmetry is near 1, Vzz's sign and axis say little.", "The remaining notes are on the crystal's structure and ground state.", "The crystal's relaxation moved far from the starting structure.", "Its volume ends 9% smaller and its cell's b ends 6% shorter than in the measured structure from which it began. The calculation leaves out thermal and zero-point expansion."]}, "run_times": {"this_property": ["r²SCAN+rVV10 single point with electric field gradients (58 atoms, 75 k-points): 49 s on 16 vCPUs (Intel Xeon).", "r²SCAN+rVV10 single point (58 atoms, 75 k-points): 48 s on 16 vCPUs (Intel Xeon).", "Together these used 26 vCPU-minutes."]}}